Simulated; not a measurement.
{"formula": "Ca2ZrS4", "space_group": "Pbam", "property": "phonon spectrum", "method": {"name": "harmonic phonons by finite displacements in r²SCAN", "program": "The DFT code for the forces and phonopy 4.13 for the interpolation, with our own scripts for the force constants and sums", "known_error": "In our tests of r²SCAN on insulators without moments, the highest optical frequency at Γ, without any longitudinal shift, was typically 1.3% from the measured one (91 crystals) and the entropy at 298 K 1.2% (62), with nine in ten within about 6 and 4%, but one soft polar mode was 30% too low."}, "notes": ["The force constants are from frozen waves at 8 distinct wavevectors, on a superlattice that is at least 7 Å across.", "The LO–TO splitting is from Born charges and ε∞ found by perturbation theory with r²SCAN.", "The optical frequencies at Γ are without the shift of the longitudinal modes.", "On a superlattice under 10 Å across the displacements may be off by 5% or more, since it has few of the long waves on which they rest.", "The sums over the modes are given whether or not the crystal survives to each temperature, and leave out anharmonicity and thermal expansion.", "An instability between the calculated wavevectors could be missed, as could a weak one to a uniform strain.", "The Debye temperature is that of a Debye spectrum with the same mean frequency, and can lie far from the usual one, which rests on the sound waves.", "The dispersion's lines are in the reciprocal axes of the conventional cell, and run from Γ up to the wave that doubles the primitive cell. A point with * is interpolated, which is least sure for the lowest branches, and can make a real mode imaginary. At ζ = 0 the longitudinal modes have their shift for that direction. On a superlattice under 10 Å across, a low mode with * can be off by half or more, as one was in our test of HfVGe.", "Wavevectors q are in the reciprocal axes of the conventional cell.", "The remaining notes are on the crystal's structure and ground state.", "The gap in r²SCAN is typically 20 to 30% too narrow, by our tests."], "structure": {"cell": {"a": 6.999, "b": 11.764, "c": 3.888}, "sites": [["Ca", "4g", 0.0943, 0.3169, 0], ["Zr", "2b", 0, 0, 0.5], ["S", "4g", 0.238, 0.0453, 0], ["S", "4h", 0.1213, 0.7965, 0.5]], "relaxed_in": "r²SCAN", "starting_structure": "a calculated one from the Alexandria database"}, "values": {"has_imaginary_modes": false, "highest_frequency_cm-1": 368, "optical_frequencies_at_gamma_cm-1": [40, 52, 76, 85, 93, 94, 107, 120, 127, 144, 145, 147, 163, 175, 175, 178, 180, 188, 218, 218, 220, 226, 231, 237, 238, 243, 256, 257, 258, 271, 271, 274, 275, 280, 306, 309, 333, 340, 340], "highest_longitudinal_frequency_at_gamma_cm-1": 368, "frequencies_at_zone_boundary_cm-1": {"q = (0, 1/2, 0)": [36, 36, 45, 45, 66, 66, 69, 69, 107, 107, 112, 112, 153, 153, 155, 155, 177, 177, 181, 181, 211, 211, 218, 218, 229, 229, 237, 237, 254, 254, 266, 266, 273, 273, 283, 283, 291, 291, 333, 333, 359, 359], "q = (1/2, 0, 0)": [38, 38, 54, 54, 75, 75, 100, 100, 103, 103, 114, 114, 131, 131, 156, 156, 172, 172, 185, 185, 197, 197, 216, 216, 223, 223, 255, 255, 258, 258, 259, 259, 265, 265, 271, 271, 322, 322, 334, 334, 346, 346], "q = (1/2, 1/2, 0)": [38, 38, 60, 60, 69, 69, 87, 87, 104, 104, 125, 125, 129, 129, 156, 156, 178, 178, 179, 179, 194, 194, 216, 216, 223, 223, 255, 255, 258, 258, 259, 259, 268, 268, 276, 276, 310, 310, 340, 340, 345, 345], "q = (0, 0, 1/2)": [51, 52, 52, 94, 102, 113, 113, 135, 146, 151, 160, 165, 166, 166, 168, 178, 178, 180, 186, 193, 210, 212, 214, 229, 232, 233, 237, 238, 250, 271, 271, 277, 280, 282, 284, 284, 287, 294, 297, 310, 320, 325], "q = (0, 1/2, 1/2)": [52, 52, 78, 78, 103, 103, 123, 123, 152, 152, 156, 156, 169, 169, 177, 177, 187, 187, 189, 189, 197, 197, 227, 227, 235, 235, 240, 240, 255, 255, 274, 274, 280, 280, 283, 283, 297, 297, 299, 299, 325, 325], "q = (1/2, 0, 1/2)": [52, 52, 85, 85, 111, 111, 121, 121, 147, 147, 162, 162, 165, 165, 172, 172, 184, 184, 194, 194, 213, 213, 226, 226, 248, 248, 255, 255, 260, 260, 260, 260, 267, 267, 278, 278, 286, 286, 290, 290, 322, 322], "q = (1/2, 1/2, 1/2)": [52, 52, 86, 86, 111, 111, 116, 116, 145, 145, 164, 164, 170, 170, 174, 174, 187, 187, 193, 193, 209, 209, 225, 225, 251, 251, 253, 253, 255, 255, 262, 262, 266, 266, 280, 280, 285, 285, 293, 293, 322, 322]}, "dispersion_cm-1": {"(ζ, 0, 0)": {"ζ = 0": [0, 0, 0, 40, 52, 76, 85, 93, 98, 107, 120, 127, 144, 145, 153, 163, 175, 175, 178, 180, 188, 218, 219, 220, 226, 231, 237, 238, 256, 257, 258, 271, 271, 274, 275, 280, 306, 309, 333, 339, 339, 355], "ζ = 1/4*": [32, 38, 39, 59, 65, 71, 72, 91, 104, 110, 115, 119, 136, 144, 159, 159, 164, 176, 178, 184, 190, 216, 219, 221, 221, 237, 238, 241, 252, 258, 260, 267, 270, 270, 271, 278, 306, 327, 332, 337, 339, 353], "ζ = 1/2": [38, 38, 54, 54, 75, 75, 100, 100, 103, 103, 114, 114, 131, 131, 156, 156, 172, 172, 185, 185, 197, 197, 216, 216, 223, 223, 255, 255, 258, 258, 259, 259, 265, 265, 271, 271, 322, 322, 334, 334, 346, 346]}, "(0, ζ, 0)": {"ζ = 0": [0, 0, 0, 40, 52, 77, 85, 93, 94, 107, 120, 133, 144, 145, 147, 163, 175, 175, 178, 188, 208, 218, 218, 220, 226, 231, 237, 243, 247, 256, 258, 269, 271, 271, 274, 280, 295, 306, 333, 339, 340, 368], "ζ = 1/4*": [23, 23, 35, 39, 56, 64, 86, 88, 96, 105, 117, 123, 148, 150, 151, 161, 175, 176, 178, 186, 208, 215, 218, 219, 227, 231, 235, 243, 249, 258, 260, 266, 271, 274, 279, 280, 292, 301, 333, 334, 349, 365], "ζ = 1/2": [36, 36, 45, 45, 66, 66, 69, 69, 107, 107, 112, 112, 153, 153, 155, 155, 177, 177, 181, 181, 211, 211, 218, 218, 229, 229, 237, 237, 254, 254, 266, 266, 273, 273, 283, 283, 291, 291, 333, 333, 359, 359]}, "(0, 0, ζ)": {"ζ = 0": [0, 0, 0, 40, 76, 85, 93, 94, 94, 107, 120, 127, 144, 145, 147, 175, 175, 178, 180, 188, 218, 218, 220, 226, 231, 237, 238, 240, 243, 256, 257, 258, 271, 274, 275, 280, 306, 309, 333, 339, 340, 355], "ζ = 1/4*": [61, 67, 69, 71, 85, 99, 110, 122, 130, 136, 146, 154, 167, 171, 172, 175, 178, 184, 188, 191, 198, 213, 213, 215, 220, 236, 236, 243, 244, 249, 257, 263, 275, 276, 279, 282, 296, 296, 318, 330, 332, 342], "ζ = 1/2": [51, 52, 52, 94, 102, 113, 113, 135, 146, 151, 160, 165, 166, 166, 168, 178, 178, 180, 186, 193, 210, 212, 214, 229, 232, 233, 237, 238, 250, 271, 271, 277, 280, 282, 284, 284, 287, 294, 297, 310, 320, 325]}}, "density_of_states": {"bin_width_cm-1": 20, "percent_of_modes": [0, 1, 3, 5, 5, 7, 4, 6, 10, 7, 8, 7, 10, 10, 7, 3, 6, 1, 0]}, "mean_frequency_cm-1": 201, "mean_frequency_by_element_cm-1": {"Ca": 173, "Zr": 143, "S": 229}, "debye_temperature_of_the_mean_frequency_K": 385, "widest_gap_cm-1": 0, "zero_point_energy_meV_per_atom": 37.3, "vibrational_free_energy_meV_per_atom": {"50 K": 37, "100 K": 34, "200 K": 19, "298 K": -7, "600 K": -128, "1000 K": -347}, "vibrational_entropy_J_per_K_mol_atoms": {"50 K": 2.5, "100 K": 8.7, "200 K": 20.7, "298 K": 29.4, "600 K": 46.1, "1000 K": 58.6}, "isochoric_heat_capacity_J_per_K_mol_atoms": {"50 K": 5.1, "100 K": 13.3, "200 K": 20.7, "298 K": 22.9, "600 K": 24.4, "1000 K": 24.7}, "isochoric_specific_heat_at_298_K_J_per_g_K": 0.534, "mean_on_site_force_constant_N_per_m": {"Ca": 82, "Zr": 150, "S": 108}, "rms_displacement_along_one_axis_at_298_K_Å": {"Ca": 0.111, "Zr": 0.105, "S": 0.093}, "rms_displacement_along_one_axis_at_0_K_Å": {"Ca": 0.055, "Zr": 0.043, "S": 0.052}, "rms_displacement_by_axis_at_298_K_Å": {"Ca": {"a": 0.098, "b": 0.141, "c": 0.087}, "Zr": {"a": 0.117, "b": 0.09, "c": 0.106}, "S": {"a": 0.092, "b": 0.098, "c": 0.087}}}, "ground_state": {"method": "r²SCAN", "program": "dft", "energy_above_hull_meV_per_atom": 23, "magnetic_order": "none"}, "notes_on_the_results": {"notes": ["The zone's boundary is listed only where a wave doubles the cell. The softest mode there has 82% of its kinetic energy on Zr and 14% on S, and moves the atoms mostly along c. Zr moves furthest.", "The spectrum has no gap wider than 6 cm⁻¹.", "The remaining notes are on the crystal's structure and ground state.", "Another structure of this formula, one from our own calculations in space group Cmmm, lies 21 meV per atom below the crystal."]}, "run_times": {"this_property": ["r²SCAN single point (14 atoms, 96 k-points): 22 s on 4 vCPUs (AMD EPYC).", "r²SCAN single point, 62 runs: from 9 s (14 atoms, 96 k-points) to 28 s (28 atoms, 48 k-points) on 16 vCPUs (AMD EPYC), summing to 20 min.", "r²SCAN DFPT permittivity and Born charges with their ground state (14 atoms, 48 k-points, further k-points of its own for the field's response): 43 s on 16 vCPUs (AMD EPYC).", "phonopy, phonon spectrum and thermal properties from given force constants (14 atoms): 3 s on 4 vCPUs (AMD EPYC).", "phonopy, phonon density of states from given force constants (14 atoms): 2 s on 4 vCPUs (AMD EPYC).", "phonopy, phonon dispersion from given force constants (14 atoms): 2 s on 4 vCPUs (AMD EPYC).", "Together these used 5.5 vCPU-hours."]}}